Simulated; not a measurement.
{"formula": "KLiO", "space_group": "Cmce", "property": "Seebeck coefficient against doping and temperature", "of": {"carriers": "holes"}, "method": {"name": "Boltzmann equation at a constant relaxation time, on HSE06's bands with spin–orbit coupling", "program": "The DFT code and BoltzTraP2 26.3.1", "known_error": "In our only tests with gaps over 1 eV in r²SCAN, on three oxides and TiCoSb, whose gaps reach 2.2 eV, it fell short of all 14 measured coefficients, typically by a third. Our tests had bands that were fitted to HSE06's levels at fewer k-points."}, "notes": ["Each mass is that of one parabolic band with as many holes and the same conductivity or Seebeck coefficient.", "While one sign of carrier conducts, the coefficient depends on how the relaxation time changes with energy, and not on its length. The second set of values has scattering in proportion to the density of states, which in doped crystals missed measurements by more, nearly always falling short, and sometimes had the wrong sign.", "Doping only moves the Fermi level in the static crystal's bands, which is crude at 10²¹ per cm³. Phonon drag and polarons are left out, and whether the crystal can be so doped or so heated isn't calculated.", "The remaining notes are on the crystal's structure and ground state.", "The gap in r²SCAN is typically 20 to 30% too narrow, by our tests."], "caution": "Some of these results are doubtful; see the notes after them.", "values": {"net_doping_per_cm3": [1e+18, 1e+19, 1e+20, 1e+21], "seebeck_coefficient_microvolt_per_K": {"300 K": [813, 614, 416, 217], "600 K": [865, 666, 468, 268], "900 K": [894, 695, 497, 298]}, "seebeck_coefficient_with_scattering_by_density_of_states_microvolt_per_K": {"300 K": [808, 609, 410, 210], "600 K": [842, 644, 445, 244], "900 K": [866, 668, 469, 269]}, "seebeck_coefficient_by_axis_microvolt_per_K": {"a": {"300 K": [796, 597, 400, 211], "600 K": [937, 739, 541, 348], "900 K": [983, 785, 586, 388]}, "b": {"300 K": [811, 612, 414, 216], "600 K": [863, 664, 466, 267], "900 K": [891, 693, 494, 295]}, "c": {"300 K": [815, 616, 418, 219], "600 K": [864, 666, 468, 268], "900 K": [893, 694, 496, 297]}}, "conductivity_over_relaxation_time_1e18_per_ohm_m_s": {"300 K": [0.0067, 0.067, 0.67, 6.8], "600 K": [0.0066, 0.066, 0.66, 6.6], "900 K": [0.0057, 0.057, 0.57, 5.6]}, "conductivity_over_relaxation_time_by_axis_1e18_per_ohm_m_s": {"a": {"300 K": [0.0002, 0.002, 0.019, 0.19], "600 K": [0.00024, 0.0024, 0.024, 0.25], "900 K": [0.0003, 0.0031, 0.031, 0.31]}, "b": {"300 K": [0.01, 0.1, 1.0, 11], "600 K": [0.01, 0.1, 1.0, 10], "900 K": [0.0086, 0.086, 0.86, 8.4]}, "c": {"300 K": [0.0095, 0.095, 0.95, 9.8], "600 K": [0.0094, 0.094, 0.94, 9.4], "900 K": [0.0081, 0.081, 0.81, 7.9]}}, "fermi_level_below_the_valence_band_top_eV": {"300 K": [-0.19, -0.13, -0.07, 0.0], "600 K": [-0.42, -0.3, -0.18, -0.05], "900 K": [-0.66, -0.49, -0.31, -0.12]}, "conductivity_mass_in_electron_masses": {"300 K": [4.2, 4.2, 4.2, 4.1], "600 K": [4.3, 4.3, 4.3, 4.3], "900 K": [5.0, 5.0, 5.0, 5.1]}, "seebeck_mass_in_electron_masses": {"300 K": [12, 12, 12, 11], "600 K": [8.9, 8.8, 8.8, 8.5], "900 K": [7.4, 7.4, 7.4, 7.2]}, "highest_power_factor_over_relaxation_time_1e10_W_per_m_K2_s": {"300 K": 32, "600 K": 47, "900 K": 49}, "doping_at_that_power_factor_per_cm3": {"300 K": 1e+21, "600 K": 1e+21, "900 K": 1e+21}, "seebeck_coefficient_at_that_power_factor_microvolt_per_K": {"300 K": 217, "600 K": 268, "900 K": 298}, "gap_of_these_bands_eV": 4.12}, "structure": {"cell": {"a": 8.586, "b": 6.357, "c": 6.392}, "sites": [["K", "8d", 0.1771, 0, 0], ["Li", "8f", 0, 0.1249, 0.3739], ["O", "8f", 0, 0.1699, 0.6668]], "relaxed_in": "r²SCAN", "starting_structure": "a calculated one from the Materials Project"}, "ground_state": {"method": "r²SCAN", "program": "dft", "energy_above_hull_meV_per_atom": 8, "magnetic_order": "none"}, "notes_on_the_results": {"notes": ["HSE06's levels were calculated at every k-point. A rough fit to them, from r²SCAN's bands, served only to choose the first of those k-points.", "The bands have a gap of 4.12 eV, against a gap of 3.24 eV in r²SCAN with spin–orbit coupling.", "Within 0.3 eV of their top, the valence bands have maxima at Γ (one valley), at Γ (one valley, 0.03 eV lower), at the zone-boundary point k = (1, 0, 0) (one valley, 0.06 eV lower), at Γ (one valley, 0.19 eV lower) and further off at other points. Here k is in the reciprocal axes of the conventional cell. Valleys with a barrier of under 15 meV between them count as one. Where two bands cross, the interpolation can make the crossing look like a valley.", "The sums count the calculated bands' states within 1.2 eV of the band edges, with BoltzTraP2's limit on the Fermi function's argument (fd._FD_XMAX) set to 60. For the second set, our script finds the mean squared velocity at each energy in bins of 0.005 meV, on up to eight randomly shifted k-meshes.", "BoltzTraP2 interpolated the bands from 261 k-points that symmetry leaves distinct, and misses further points near the edges by about 2 meV. As a check, the sums were repeated with those further points in the interpolation, with other random shifts. That changes the given tables of Seebeck coefficients and conductivities by 2% or less, with a coefficient's size taken as at least 86 μV/K and at most 500.", "The values without an axis are for grains of all orientations side by side. It can conduct under 5% as well along a as it does at best, so the coefficient there is of little use.", "The highest power factor is sought among the dopings of 10¹⁷ to 10²¹ per cm³ that give the coefficient the carriers' own sign, and leave the Fermi level within 0.5 eV of the gap. At 300, 600 and 900 K it is still rising at one of those limits."]}, "run_times": {"this_property": ["r²SCAN+SOC single point with band energies, 5 runs (12 atoms, 60 k-points): from 8 s (bands at 12 k-points) to 25 s (bands at 153 k-points) on 16 vCPUs (AMD EPYC), summing to 68 s.", "Gaussian-process model of a hybrid's correction to the bands, 4 runs: 1 to 4 s each on 4 vCPUs (AMD EPYC), summing to 9 s.", "HSE06+SOC single point with band energies, 3 runs (12 atoms, 32 k-points, light settings): from 50 s (bands at 19 k-points) to 68 s (bands at 24 k-points) on 16 vCPUs (AMD EPYC), summing to 2.8 min.", "HSE06+SOC single point with band energies, 4 runs (12 atoms, 32 k-points, light settings): from 1.7 min (bands at 24 k-points) to 14 min (bands at 136 k-points) on 16 vCPUs (Intel Xeon), summing to 28 min.", "BoltzTraP2, band interpolation and Boltzmann transport, 2 runs (12 atoms, 11 bands): 25 s (261 irreducible k-points) and 28 s (293 irreducible k-points) on 4 vCPUs (AMD EPYC).", "BoltzTraP2, band interpolation and search for valleys (12 atoms, 11 bands, 261 irreducible k-points): 5 s on 4 vCPUs (AMD EPYC).", "Together these used 8.6 vCPU-hours."]}}